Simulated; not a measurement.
{"formula": "Ni3Pt", "space_group": "Imm2", "property": "plasma frequency and Fermi velocity", "method": {"name": "r²SCAN", "program": "The DFT code and BoltzTraP2 26.3.1", "known_error": "In our tests on 28 metals, its plasma frequencies missed the measured ones by 13% in the median and were mostly too high, most of all in the magnets Fe and FeSn, at 1.7 and 2.6 times the measured."}, "notes": ["BoltzTraP2 interpolated the bands from 639 irreducible k-points. The sums over the Fermi surface are at 300 K, without spin–orbit coupling. The plasma frequency is Drude's, unscreened. All electrons are taken to have one mean free path λ, which isn't calculated. Correlations that make electrons heavier are left out.", "These are the figures of the magnetic order that is given, and can change much with that order.", "The remaining notes are on the crystal's structure and ground state.", "r²SCAN can give a metal moments that are too large, or that the real one lacks, and can choose the wrong order."], "values": {"plasma_frequency_eV": 5.47, "rms_fermi_velocity_1e5_m_per_s": 3.84, "resistivity_times_mean_free_path_1e-16_ohm_m2": 8.4, "lowest_plasma_frequency_eV": 4.94, "highest_plasma_frequency_eV": 6.15, "resistivity_times_mean_free_path_along_best_axis_1e-16_ohm_m2": 6.39, "resistivity_times_mean_free_path_along_worst_axis_1e-16_ohm_m2": 11.2, "spin_polarisation_of_current_percent": 52}, "structure": {"cell": {"a": 2.629, "b": 8.329, "c": 4.389}, "sites": [["Ni", "2a", 0, 0, 0], ["Ni", "4d", 0, 0.2542, 0.341], ["Pt", "2b", 0, 0.5, 0.9959]], "relaxed_in": "r²SCAN", "starting_structure": "a calculated one from the Alexandria database"}, "ground_state": {"method": "r²SCAN", "program": "dft", "energy_above_hull_meV_per_atom": 74, "magnetic_order": "ferromagnetic"}, "notes_on_the_results": {"notes": ["The plasma frequency is 6.15 eV along a, 5.26 along c and 4.94 along b, with a root mean square of 5.47.", "The resistivity times λ is 6.39 × 10⁻¹⁶ Ω m² along a, 8.98 along c and 11.2 along b, with a harmonic mean of 8.40.", "The mean plasma frequency is 4.77 eV for the majority spin and 2.68 eV for the minority spin, which add in squares. In these sums the two spins have 0.15 and 0.78 states per eV and atom, with root-mean-square velocities of 8.25 and 2.06 × 10⁵ m/s. With one relaxation time, the current's spin polarisation is 52%, in favour of the majority spin.", "The remaining notes are on the crystal's structure and ground state.", "The crystal lies 74 meV per atom above another structure of this formula, one from the Materials Project in space group Pm-3m."]}, "run_times": {"this_property": ["r²SCAN single point with band energies, 3 runs (4 atoms, 5,184 k-points, spin-polarised): from 32 s (bands at 249 k-points) to 42 s (bands at 639 k-points) on 16 vCPUs (AMD EPYC), summing to 1.8 min.", "BoltzTraP2, band interpolation and Boltzmann transport, 2 runs (4 atoms): 25 s (13 bands, 249 irreducible k-points) and 29 s (14 bands, 639 irreducible k-points) on 4 vCPUs (AMD EPYC).", "Together these used 32 vCPU-minutes."]}}